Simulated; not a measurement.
{"step": "Mo(NH)F5* + H* → Mo(NH)F4* + HF*", "face": "β-Mo₂N(001)", "about": "Part of a network of reactions for the thermal atomic layer deposition of Mo2N on itself. The slab was cut from the crystal at rev-vdW-DF2's lattice (a = 4.244, c = 7.987 Å), and is 10.3 Å thick, with its lowest 67% of atoms held and Mo and N outermost. In rev-vdW-DF2 it had the lowest surface energy of 12 endings with the film's own formula, of 8 low-index faces that aren't polar, each in its smallest cell. In rev-vdW-DF2's tests of this slab with Cl, CO and an adatom, a finer k-mesh than the energies' moved an energy of adsorption by up to 0.03 eV (1.3%), a wider cell (where the site was the same) by 0.01 eV (0.4%), and more held layers by 0.01 eV (0.6%), where the percentages are of those energies' mean size. In rev-vdW-DF2 3.5% of the bulk crystal's phonon modes are imaginary, down to 125i cm⁻¹, so it may distort, though this slab didn't. By that functional's static energies this ending would take up more N wherever the film is stable, so a lone fragment here binds to a face that would probably be partly covered. Vibrations are taken on a rigid slab, so by the reduced mass the stretch of a bond to one of its N, other than H's, can be a quarter or more too low. The film is taken to be this form of the crystal, though it may grow in another, or be amorphous.", "method": "Plane-wave PAW DFT in our DFT code. rev-vdW-DF2 made the structures and vibrations, from starts that learned potentials proposed, and r²SCAN+rVV10, optB88-vdW and RPBE are single points on those structures. optB88-vdW is close kin to rev-vdW-DF2, so their agreement shows little, and RPBE has no dispersion, so it binds large fragments too weakly. A star marks what is adsorbed. Each fragment is alone in its cell on a clean face, where a film that grows is crowded and rough. Energies are electronic, with no zero-point energy unless they say so. The slab is Mo72N36, with its lowest 72 atoms held, in a cell of 1.08 nm² by 27.5 Å, with a dipole correction. Its k-mesh is 2×2 shifted for structures and 3×3 shifted for energies, which are extrapolated from a Gaussian smearing of 0.2 eV. Each energy had a search for lower electronic states. rev-vdW-DF2's also tested for a magnet, and the other methods have spin only where it found one. Reactants and products are each at their lowest found, and apart, from runs that aren't among those timed here.", "search": "The learned potential PET-MAD began 36 scans and 80 guesses with the bonds half made, and refined the lowest.", "known_errors": ["Against 9 binding energies of H, O and small molecules on Ru, Rh and Ir, derived from measurements, the mean absolute error was 0.33 eV (29% of the mean size) in rev-vdW-DF2, 0.49 (43%) in r²SCAN+rVV10, 0.33 (29%) in optB88-vdW and 0.29 (25%) in RPBE. In rev-vdW-DF2, all of them were too strong. RPBE's error is mostly that of NH₃ and two alkanes, which it binds too weakly or not at all. In rev-vdW-DF2, 7 differences between them of over 0.2 eV (0.61 on average) were 25% off, and 100% had the right sign. So rev-vdW-DF2 missed our pass mark (0.2 eV and 25%, with differences under 50% off and 85% right in sign). Trends between faces are barely tested. No measured case had a halogen, a precursor or a large ligand, or was on Mo or a compound.", "In all 26 whole reactions that were checked against tabulated enthalpies (of metal halides, carbonyls and RuO₄), all four methods put the way from the gaseous precursor to the film too far uphill, by a mean 1.6 to 1.9 eV a molecule (47% to 57% of the mean size). Their spread doesn't show this error, and how it's shared among the steps is unknown.", "A random 162 steps were searched again on PET-MAD alone, about three times as hard and from another seed. In rev-vdW-DF2 its top was over 0.1 eV lower (about 14% of a typical barrier) in 24, and that much higher in 11. Only 10 of the lower ones were converged saddles that lead to the products, and those were at most 0.5 eV lower.", "As a test of the program alone, VASP made r²SCAN+rVV10 single points on the same structures for 1099 steps of smaller fragments without spin. Its barriers differed from our DFT code's by a mean 0.004 eV (0.6% of their mean size), and by at most 0.03."], "outcome": "Its barrier is unknown, which doesn't show that the step is slow. The search with the potential found no path from these reactants to these products.", "reaction_energy_eV": {"rev-vdW-DF2": -0.79, "r²SCAN+rVV10": -0.64, "optB88-vdW": -0.69, "RPBE": -0.74, "range": "0.15 eV, 21% of their mean size (0.15 eV without RPBE)", "signs": "agree"}, "doubts": ["Some of these results are doubtful; see the notes after them."], "notes_on_the_results": {"doubts": ["Mo(NH)F5* has a moment in r²SCAN+rVV10 that differs from rev-vdW-DF2's by over 2 μB, so that energy may include the slab's own magnetism."]}, "run_times": ["a search for a fragment's poses with the learned potential PET-MAD (116 atoms): 853 s on 16 vCPUs (AMD EPYC).", "a search for a step's saddles with the learned potential PET-MAD (117 atoms): 3,993 s on 16 vCPUs (Intel Xeon)."]}